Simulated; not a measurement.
{"formula": "C13H15BrO3", "space_group": "P2_1", "property": "orbital make-up of the electronic states", "method": {"name": "r²SCAN+rVV10, with Löwdin's projections of the states", "program": "our DFT code", "known_error": "In our tests on 61 crystals, our DFT code and VASP agreed within 0.05 eV on a centre and 1 point on a share nine times in ten, but another choice of orbitals often changes a share by 10 to 60% of itself, and typically moves a centre by 0.1 eV, or by 0.3 for an early metal's d and 0.7 for a metal's p."}, "notes": ["Our DFT code projects the states on free atoms' orbitals, made orthogonal by Löwdin's method, and our own script averages over energy, so counts and shares are approximate.", "A shell's centre is the mean energy of the middle 80% of its filled states, over all its element's atoms, and its marks are the means around their 10% and 90% points. Its count includes its share of the bonds, so a formally empty shell has one too.", "What a shell has below the lowest energy that is counted, as in the 2s bands of N, O and F, is left out, so its count can be short.", "Energies are from the valence-band top, and states are counted down to −12 eV. A shell may have gaps between its marks, so its centre is a mean and needn't be a level. Weight in a distant band can pull a mark far out, and the centre too.", "The shares of the highest filled and the lowest empty state are means over any states that are degenerate with them. Those within 0.3 eV can differ, since a flatter band nearby can outweigh that state.", "The rest of the states lies in shells that aren't named, such as most elements' outer s, or in no orbital, as between the atoms.", "These states are calculated without spin–orbit coupling, which would split Br 4p.", "The remaining notes are on the crystal's structure and ground state.", "In a crystal of molecules, the gap in r²SCAN+rVV10 was typically 35 to 45% narrower than by G₀W₀ in our tests."], "caution": "The crystal's structure or ground state is in some doubt; see the notes after the results.", "structure": {"cell": {"a": 11.331, "b": 4.719, "c": 12.423, "beta": 111.35}, "sites": [["C", "2a", 0.0803, -0.0796, 0.2312], ["C", "2a", 0.1967, 0.064, 0.2278], ["C", "2a", 0.226, 0, 0.1221], ["C", "2a", 0.2023, 0.1912, 0.7634], ["C", "2a", 0.2257, 0.1135, 0.6644], ["C", "2a", 0.2554, 0.3137, 0.4209], ["C", "2a", 0.2713, 0.2357, 0.3103], ["C", "2a", 0.2817, 0.3925, 0.8323], ["C", "2a", 0.3241, 0.225, 0.6357], ["C", "2a", 0.3432, 0.1441, 0.5253], ["C", "2a", 0.3811, 0.5062, 0.8066], ["C", "2a", 0.3794, 0.7094, 0.9692], ["C", "2a", 0.4052, 0.4259, 0.7103], ["H", "2a", 0.0027, 0.4827, 0.8439], ["H", "2a", 0.09, 0.6901, 0.2253], ["H", "2a", 0.0606, -0.0346, 0.309], ["H", "2a", 0.1468, 0.0599, 0.0434], ["H", "2a", 0.1258, 0.0976, 0.7837], ["H", "2a", 0.158, 0.285, 0.4162], ["H", "2a", 0.24, 0.7716, 0.1159], ["H", "2a", 0.3104, 0.112, 0.1226], ["H", "2a", 0.2775, 0.5386, 0.4391], ["H", "2a", 0.3201, 0.9192, 0.5089], ["H", "2a", 0.3529, 0.33, 0.2975], ["H", "2a", 0.3368, 0.9195, 0.9608], ["H", "2a", 0.4427, 0.6649, 0.0575], ["H", "2a", 0.4848, 0.5102, 0.6917], ["H", "2a", 0.4871, 0.3635, 0.5123], ["O", "2a", 0.2813, 0.4988, 0.9342], ["O", "2a", 0.4486, 0.6886, 0.8927], ["O", "2a", 0.4724, 0.172, 0.5369], ["Br", "2a", 0.1122, 0.8389, 0.5686]], "relaxed_in": "r²SCAN+rVV10", "starting_structure": "a measured one from the Crystallography Open Database"}, "values": {"filled_shells": {"C 2p": {"electrons_per_atom": 2.7, "centre_eV": -5.3, "lower_mark_eV": -9.2, "upper_mark_eV": -1.5}, "H 1s": {"electrons_per_atom": 0.6, "centre_eV": -5.52, "lower_mark_eV": -9.2, "upper_mark_eV": -2.9}, "O 2p": {"electrons_per_atom": 4.4, "centre_eV": -5.15, "lower_mark_eV": -9.4, "upper_mark_eV": -1.6}, "Br 4p": {"electrons_per_atom": 5.0, "centre_eV": -2.91, "lower_mark_eV": -5.9, "upper_mark_eV": -1.5}}, "shares_within_0.3_eV_of_the_valence_band_top_percent": {"C 2p": 58, "O 2p": 28, "Br 4p": 8, "H 1s": 5, "the rest": 2}, "shares_within_0.3_eV_of_the_conduction_band_bottom_percent": {"C 2p": 84, "O 2p": 4, "H 1s": 2, "Br 4p": 1, "the rest": 9}, "shares_of_the_highest_filled_state_percent": {"C 2p": 60, "O 2p": 26, "Br 4p": 8, "H 1s": 5, "the rest": 1}, "shares_of_the_lowest_empty_state_percent": {"C 2p": 85, "O 2p": 4, "H 1s": 2, "the rest": 9}}, "ground_state": {"method": "r²SCAN+rVV10", "program": "our DFT code", "energy_above_hull_meV_per_atom": 226, "magnetic_order": "none"}, "notes_on_the_results": {"notes": ["The remaining notes are on the crystal's structure and ground state.", "The crystal's relaxation moved far from the starting structure.", "Its volume ends 7% smaller than in the measured structure from which it began. The calculation leaves out thermal and zero-point expansion."]}, "run_times": {"this_property": ["Our DFT code, r²SCAN+rVV10 single point with density of states (64 atoms, 54 k-points, 360-point k-mesh for the density of states): 3.0 min on 16 vCPUs (AMD EPYC)."]}}